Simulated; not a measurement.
{"formula": "AlSb", "space_group": "F-43m", "property": "the optical frequencies, with the atoms that move in each", "method": {"name": "lattice dynamics at Γ, starting from the crystal as relaxed in PBEsol", "program": "our DFT code", "run_in": "PBEsol", "as_run": ["Our DFT code calculated the vibrations at Γ by perturbation theory in PBEsol, for the relaxed crystal."], "in_general": "The harmonic frequencies at the zone centre of the primitive cell are calculated in the ground state's own method and magnetic order, for a metal or an insulator. They leave out the longitudinal shift, anharmonicity and the rest of the zone, so they can't show that a crystal is stable. Against 15 or more crystals' measurements, r²SCAN's and HSE06's highest frequency was typically 2 or 3% off, more if soft. Our DFT code gives the force constants, or VASP the forces on displaced atoms, from which our own scripts take them. The scripts impose the crystal's symmetry and the acoustic sum rule, and find the modes."}, "notes": ["Our DFT code calculated the vibrations at Γ by perturbation theory in PBEsol, for the relaxed crystal."], "values": {"lowest_optical_vibration_at_Γ_in_cm⁻¹": 311, "highest_vibration_at_Γ_without_the_longitudinal_shift_in_cm⁻¹": 311}, "structure": {"cell": {"a": 6.158}, "sites": [["Al", "4a", 0, 0, 0], ["Sb", "4c", 0.25, 0.25, 0.25]], "relaxed_in": "PBEsol", "starting_structure": "a measured one from the Crystallography Open Database"}, "notes_on_the_results": {"notes": ["Optical vibrations at Γ in cm⁻¹: 311 (×3). Its kinetic energy is 82% Al and 18% Sb. In a polar crystal these are the transverse frequencies.", "Each element's frequency in cm⁻¹, if one of its atoms moved in every primitive cell, all in step, with the other atoms held, as a root mean square over sites and directions: Al 281 and Sb 132. The root mean square of all the frequencies at Γ, with the three acoustic ones as zero, is 220 cm⁻¹."]}, "run_times": {"this_calculation": ["Our DFT code, PBEsol DFPT Γ-point phonons with their ground state (2 atoms, 7×7×7 k-mesh): 3 s on 4 vCPUs (Intel Xeon)."]}}